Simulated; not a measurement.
{"formula": "Ca2V2O7(O2)", "space_group": "C2/c", "property": "relaxed structure and formation energy", "method": {"name": "r²SCAN", "program": "dft", "known_error": "On oxides and halides in our tests, it missed measured formation enthalpies by 0.07 eV per atom and volumes by 1% on average. Its competing phases and elements may have used any of our builds. Put on one zero, their energies agreed within 0.13 meV per atom in nine of ten, but about one magnetic run in fifty ended in another state."}, "notes": ["A learned potential took the relaxation's first steps, and DFT finished it. No distortion of lower symmetry was looked for, except any that an order of spins or orbitals brings, so the crystal may be unstable against one.", "The hull is built from a list of measured and predicted phases of these elements, in the same method. Most of those were relaxed by a learned potential and then loosely by DFT, which in a few left the potential's cell as it was.", "In our tests the cohesive energies of 22 transition metals missed by 0.4 eV per atom on average, and a compound carries its elements' errors in proportion.", "A label such as O1 counts that element's sites, in the structure's order.", "The formation energy is relative to fcc Ca, bcc V and O₂ molecules.", "Where the moments lie on non-metals, the gap in r²SCAN can be far narrower than a hybrid functional's.", "r²SCAN can choose the wrong magnetic order, or give one to a crystal that really has none."], "caution": "Some of these results are doubtful; see the notes after them.", "structure": {"cell": {"a": 15.507, "b": 6.539, "c": 8.465, "beta": 114.43}, "sites": [["Ca", "8f", 0.2262, 0.0899, 0.298], ["V", "8f", 0.1206, 0.3845, 0.8524], ["O", "4e", 0, 0.5373, 0.25], ["O", "8f", 0.0368, 0.0988, 0.314], ["O", "8f", 0.1459, 0.2813, 0.0459], ["O", "8f", 0.1484, 0.2214, 0.7256], ["O", "8f", 0.2002, 0.4194, 0.3922]], "relaxed_in": "r²SCAN", "before_relaxation": {"source": "a calculated one from the Alexandria database", "space_group": "C2/c", "cell": {"a": 15.834, "b": 6.628, "c": 8.621, "beta": 114.07}, "sites": [["Ca", "8f", 0.2272, 0.0961, 0.2987], ["V", "8f", 0.1208, 0.3806, 0.8557], ["O", "4e", 0, 0.5489, 0.25], ["O", "8f", 0.0355, 0.1022, 0.3162], ["O", "8f", 0.1446, 0.2801, 0.0495], ["O", "8f", 0.1524, 0.2156, 0.7337], ["O", "8f", 0.1989, 0.4195, 0.3949]]}}, "values": {"formation_energy_eV_per_atom": -2.523, "energy_above_hull_meV_per_atom": 33, "cohesive_energy_eV_per_atom": 5.53, "band_gap_eV": 2.61, "gap_is_direct": false, "least_direct_gap_eV": 2.63, "density_g_per_cm3": 2.77, "volume_Å3_per_atom": 15.03, "magnetic_order": "antiferromagnetic", "kind_of_order_is_decided_in_this_method": false, "net_moment_μB_per_formula_unit": 0.0, "dimensions_of_bonding": 3, "is_polar": false, "nearest_neighbours_Å": {"O–O": 1.21, "V–O": 1.66, "Ca–O": 2.32}, "neighbours": {"Ca": "8 O at 2.32 to 3.00 Å", "V": "4 O at 1.66 to 1.78 Å [VO₄ tetrahedron, angles 104 to 114°]", "O1": "2 V at 1.78 Å (147° apart)", "O2": "1 O at 1.21 Å and 1 Ca at 3.00 Å", "O3": "1 V at 1.66 Å and 2 Ca at 2.34 and 2.75 Å", "O4": "1 V at 1.69 Å and 2 Ca at 2.32 and 2.38 Å", "O5": "1 V at 1.71 Å and 3 Ca (2 at 2.39 and 1 at 2.58 Å)"}, "shortest_distances_of_other_pairs_Å": {"Ca–V": 3.13, "V–V": 3.41, "Ca–Ca": 3.52}, "lowest_mixture_of_other_formulas": [{"formula": "Ca2V2O7", "space_group": "P-1", "share_of_atoms": 0.846, "formation_energy_eV_per_atom": -3.016, "structure_is_from": "the Materials Project"}, {"formula": "O2", "space_group": "C2/m", "share_of_atoms": 0.154, "formation_energy_eV_per_atom": -0.028, "structure_is_from": "the Materials Project"}], "energy_above_that_mixture_meV_per_atom": 33}, "notes_on_the_results": {"notes": ["The lowest orders that were compared lie within 1 meV per magnetic atom of each other, so in this method the crystal would order only below about 10 K, if at all, unless other pairs of spins couple more strongly.", "Through its 8 O, Ca shares faces with 2 Ca, edges with 1 Ca and 2 V, and corners with 2 Ca and 3 V. Through its 4 O, V shares edges with 2 Ca, and corners with 3 Ca and 1 V (V–O–V 147°).", "No other structure of this formula was found to lie lower.", "The magnetic order is undecided, since the lowest states are too close to rank with confidence.", "The gap depends on the order: in r²SCAN and on the same k-points, another state, with a net moment of 2.0 μB per formula unit, has a gap that is 0.05 eV narrower.", "The band gap is indirect, from the zone-boundary point k = (1, 0, 0) to Γ. The least direct gap lies at the zone-boundary point k = (1, 0, 0). Here k is in the reciprocal axes of the conventional cell."]}, "run_times": {"relaxation_and_ground_state": ["The learned potential PET-OMat, first guess at the structure, which DFT may not use (26 atoms): 10 s on 4 vCPUs (Intel Xeon).", "r²SCAN single point, 8 runs (spin-polarised): from 7 s (26 atoms, 36 k-points, light settings) to 19 s (52 atoms, 18 k-points, light settings) on 16 vCPUs (AMD EPYC), summing to 1.8 min.", "r²SCAN single point (26 atoms, 30 k-points, light settings): 12 s on 4 vCPUs (AMD EPYC).", "r²SCAN relaxation, 3 runs (26 atoms, spin-polarised): from 25 s to 41 s (both of those: 120 k-points, 2 steps) on 16 vCPUs (AMD EPYC), summing to 96 s.", "r²SCAN single point with band energies, 2 runs (26 atoms, 120 k-points, spin-polarised): 48 s (bands at 27 k-points) and 50 s (bands at 74 k-points) on 16 vCPUs (AMD EPYC).", "Together these used 81 vCPU-minutes."]}}